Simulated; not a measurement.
{"formula": "ZrCuGa", "space_group": "Imm2", "property": "Bader charges", "method": {"name": "r²SCAN, with Bader's analysis of the density", "program": "our DFT code", "known_error": "In our tests on over 100 crystals, our DFT code's and VASP's mean charges of an element differed by 0.01 e in the median, and by about 0.3 e at most, in perchlorates, where our DFT code's match a calculation with all the electrons."}, "notes": ["A Bader charge is not an oxidation state: in a salt it's usually smaller, and in an alloy it also counts how the atoms share the space.", "Our own script averages the atoms' charges, and gives any maximum of the density on a bond between two like atoms of a non-metal or metalloid to those atoms.", "Electrons between the atoms, as in an electride, count as an atom's unless the density has a maximum there."], "values": {"mean_charges_e": {"Zr": 1.49, "Cu": -0.77, "Ga": -0.72}, "mean_basin_volumes_Å3": {"Zr": 14.9, "Cu": 16.1, "Ga": 18.1}}, "structure": {"cell": {"a": 4.172, "b": 6.492, "c": 7.252}, "sites": [["Zr", "2a", 0, 0, 0], ["Zr", "2b", 0, 0.5, 0.0459], ["Cu", "4d", 0, 0.21, 0.355], ["Ga", "4d", 0, 0.2717, 0.6867]], "relaxed_in": "r²SCAN", "starting_structure": "a calculated one from the Alexandria database"}, "ground_state": {"method": "r²SCAN", "program": "our DFT code", "energy_above_hull_meV_per_atom": 7, "magnetic_order": "none"}, "notes_on_the_results": {"notes": ["The remaining notes are on the crystal's structure and ground state.", "The crystal lies 7 meV per atom above another structure of this formula, one built by analogy with a form of ZrAuGa, in space group P-6m2."]}, "run_times": {"this_property": ["Our DFT code, r²SCAN single point with Bader charges (6 atoms, 1,008 k-points): 35 s on 4 vCPUs (AMD EPYC)."]}}